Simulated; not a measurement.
{"material": "amorphous Si₆₃Zn₃₇ oxide", "nominal_atomic_percent": {"O": 61.98, "Si": 23.95, "Zn": 14.07}, "how_its_cells_were_made": "The learned potential PET-MAD-S 1.6 cooled 6 melts of about 100 atoms (starting temperature 3700 to 4100 K) at 82 to 90 K/ps, with its pressure corrected to DFT's, to 45% of their starting temperature, and then to 300 K in a few ps. VASP, in r²SCAN+rVV10 without spin, then relaxed each glass's atoms and volume at 0 K. Springs kept the hot anions from pairing. So fast a quench leaves more disorder than a real glass has, and the composition may really crystallise or unmix.", "cell": "Number 3 of 6. One cell's values scatter about the glass's.", "atoms_in_the_cell": {"O": 62, "Si": 24, "Zn": 14}, "structure": {"method": "A learned potential's quench, last relaxed in r²SCAN+rVV10 by our DFT code.", "cubic_cell_side_angstrom": 10.97, "positions_angstrom": {"O": [[10.74, 6.46, 9.51], [0.8, 4.16, 7.36], [9.58, 8.06, 6.94], [6.57, 0.3, 2.67], [4.81, 5.46, 9.9], [2.97, 8.37, 5.24], [3.3, 2.38, 4.41], [0.99, 7.11, 7.22], [3.39, 0.07, 5.86], [6.14, 10.47, 10.26], [4.42, 10.07, 3.78], [8.55, 9.72, 10.77], [10.12, 0.09, 1.6], [8.92, 8.98, 2.43], [4.65, 5.87, 4.25], [1.95, 3.92, 2.74], [6.37, 5.71, 2.25], [1.93, 8.97, 2.96], [10.43, 3.7, 5.09], [9.94, 2.28, 7.29], [10.68, 5.08, 2.97], [8.33, 4.38, 3.42], [8.68, 6.32, 1.42], [3.03, 1.56, 1.96], [7.19, 8.85, 8.47], [5.25, 2.47, 8.98], [9.22, 4.8, 7.15], [9.16, 10.84, 7.46], [2.41, 6.16, 9.29], [0.59, 10.92, 9.96], [8.87, 2.02, 0.45], [1.24, 6.15, 1.24], [5.19, 9.0, 6.2], [4.05, 6.59, 1.66], [0.3, 8.08, 4.89], [7.16, 4.14, 0.27], [0.75, 9.77, 6.82], [1.91, 6.43, 3.74], [8.34, 3.3, 9.13], [10.03, 2.44, 2.8], [8.65, 1.45, 5.23], [10.76, 8.75, 0.51], [5.0, 2.12, 6.33], [4.48, 6.77, 7.61], [7.75, 5.89, 8.93], [3.65, 0.45, 10.21], [1.33, 8.52, 9.35], [6.38, 8.62, 2.87], [7.92, 9.51, 4.84], [4.29, 8.76, 9.85], [3.43, 4.39, 7.73], [4.64, 9.94, 1.3], [0.58, 2.15, 0.65], [8.08, 6.95, 3.92], [9.85, 4.39, 10.97], [4.43, 3.94, 2.41], [7.24, 1.5, 7.45], [1.9, 2.99, 9.42], [2.39, 2.14, 6.91], [2.26, 9.5, 0.58], [6.62, 4.03, 7.3], [6.69, 7.88, 10.86]], "Si": [[8.71, 1.28, 6.82], [7.86, 8.52, 3.57], [9.85, 3.83, 3.59], [1.74, 7.99, 4.2], [10.37, 3.72, 6.68], [5.6, 10.01, 2.62], [1.14, 7.02, 8.83], [7.92, 4.49, 8.12], [7.91, 5.81, 2.76], [5.97, 2.51, 7.57], [2.15, 3.4, 7.87], [1.26, 5.37, 2.68], [4.03, 9.67, 5.31], [9.51, 9.65, 1.1], [3.83, 5.68, 8.62], [3.54, 1.69, 5.85], [3.22, 2.9, 2.86], [4.56, 10.21, 10.61], [7.17, 9.23, 10.07], [0.99, 9.49, 10.58], [4.82, 5.54, 2.71], [8.54, 3.44, 10.74], [10.18, 1.69, 1.36], [0.16, 8.35, 6.49]], "Zn": [[5.22, 8.55, 8.11], [8.11, 9.34, 6.78], [5.56, 3.69, 10.3], [9.28, 6.82, 8.28], [2.11, 1.34, 10.7], [2.76, 10.64, 2.21], [10.95, 10.78, 8.17], [0.49, 3.69, 10.41], [7.7, 0.48, 4.08], [7.41, 6.1, 10.9], [10.39, 6.33, 0.53], [2.44, 7.73, 1.47], [4.48, 6.88, 5.73], [4.84, 7.21, 0.01]]}}, "density": {"method": "The volume that VASP's r²SCAN+rVV10 gave after the learned potential's quench.", "known_error": "It was 4% from the measured density (root mean square) in 45 oxide glasses and dense films.", "g_per_cm3": 3.25}, "thermal_conductivity": {"method": "Calculated by the harmonic theory of Allen and Feldman, in r²SCAN+rVV10 without spin, by our plane-wave PAW DFT code. That relaxed the cell's atoms again at its volume, to 0.003 eV/Å, and found its force constants by perturbation theory, at 500 eV and Γ. They were interpolated to 4×4×4 wavevectors, with the long-ranged forces of the Born charges. A mode's diffusivity sums its couplings to the others by the heat flux, and we gave that sum's delta function a Gaussian's standard deviation of 1.4 meV, which is four spacings of the lower half of the modes. The modes have Bose–Einstein statistics, and the structure is frozen at every temperature. Anharmonicity, the long free paths of sound waves, any electrons' heat and a film's interfaces are left out.", "known_error": "It usually reads low, and it failed its check on films. For about 55 bulk oxide glasses at room temperature, it gave a median 0.8 of the measured value, and 0.65 to 1.1 for eight in ten. About a quarter of those were measured as diffusivities, which we multiplied by our own heat capacities. For 19 oxide and nitride films the median was 0.8 too, but that range was 0.5 to 1.6, and it predicted the changes between one laboratory's films no better than assuming none. In–Zn and In–Ga–Zn oxides read 0.45 to 0.75, and no oxide of Hf or Zr could be checked. Other temperatures are nearly unchecked, and the cold values can be much lower still, as Si₃N₄'s was at 100 K.", "at_300_k_w_per_m_k": 0.739, "along_x_y_and_z_at_300_k_w_per_m_k": [0.777, 0.718, 0.722], "by_temperature_w_per_m_k": {"100 K": 0.399, "150 K": 0.532, "200 K": 0.623, "250 K": 0.689, "300 K": 0.739, "400 K": 0.809, "500 K": 0.853, "600 K": 0.882}}, "dielectric_response": {"method": "Perturbation theory in r²SCAN+rVV10 by our DFT code, on a shifted 2×2×2 mesh, with the ions' part from the harmonic modes at Γ. One soft mode can dominate that part in a cell.", "known_error": "These weren't themselves checked against measurements. In 356 oxide cells both constants were a median 2% above those of a method in VASP, whose static constant erred by about 25% against measured oxides. That one was 1.6 to 1.8 times too high for five of nine films with much La or Zr, and only 0.4 to 0.6 of the four highest measured constants, those of Nb₂O₅, SrTa₂O₆, LaLuO₃ and a bismuth borate.", "electronic_dielectric_constant": 2.61, "static_dielectric_constant": 6.28, "mean_born_charges_e": {"O": -1.7, "Si": 3.23, "Zn": 2.0}}, "run_times": ["r²SCAN+rVV10 relaxation, perturbation theory with a field and Allen–Feldman sums in our DFT code (100 atoms): 447 s on 16 vCPUs (AMD EPYC)."]}